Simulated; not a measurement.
{"formula": "Cu3Si", "space_group": "I4/mmm", "property": "optical response and colour of a metal", "method": {"name": "r²SCAN", "program": "dft", "known_error": "In our tests on 21 metals, its reflectance near 633 nm missed the measured one by 4 percentage points in the median, but by 19 to 28 in copper, TiN and AuAl₂, and in an earlier test by 38 in VN."}, "notes": ["The spectrum is that of independent particles, without local fields or spin–orbit coupling. The free electrons' damping isn't calculated, but taken as 0.1 eV. The transitions between bands are smeared by 0.1 eV, and their lifetimes, which would smooth peaks and dips, are left out.", "A reflectance is a flat surface's at normal incidence, and the colour is that of its mirror reflection in daylight. They and ε are means over polarisations. The film is free-standing and has that mean ε, and the sunlight is AM1.5G. The sphere is far smaller than the wavelength, and a value for a range is a mean over photon energy.", "r²SCAN puts the filled d bands of Cu too high, so any transitions from them begin too low, in a true metal by some tenths of an eV.", "The lowest plasmon is taken as the first energy at which ε₁ rises through zero with an ε₂ under 2, or under 5 if that zero is sharp. The strongest peak of energy loss can lie far higher. Over 8 eV ε₁ often grazes zero, so the plasmon can be many eV wide, and another zero could have counted. Its energy hasn't been tested against measurement."], "caution": "The crystal's structure or ground state is in some doubt; see the notes after the results.", "values": {"unscreened_plasma_energy_of_free_electrons_eV": 8.07, "polarisation_of_plasmon_and_onset": "none, as they are those of the mean ε", "lowest_plasmon_eV": 18.84, "interband_onset_eV": null, "reflectance_percent": {"450 nm": 50, "550 nm": 69, "633 nm": 70, "650 nm": 70}, "permittivity_at_633_nm": {"ε1": -13, "ε2": 14}, "interband_ε2": {"0.5 eV": 30, "0.75 eV": 18, "1 eV": 18, "1.25 eV": 19, "1.5 eV": 16, "2 eV": 13, "3 eV": 7.7, "5 eV": 9.1}, "plasmonic_quality_−ε1/ε2_at_633_nm": 0.91, "colour_CIELAB": {"L*": 86, "a*": -2, "b*": 16, "C*": 16}, "sunlight_absorbed_by_an_opaque_piece_percent": 26, "daylight_through_a_10_nm_film_percent": 34, "width_of_hyperbolic_range_eV": 0.0, "absorption_of_a_small_sphere_in_water_um2_per_um3": {"400 to 700 nm": 25, "700 to 1350 nm": 3.2}, "mean_interband_ε2_from_800_to_2500_nm": 19}, "structure": {"cell": {"a": 3.599, "c": 14.343}, "sites": [["Cu", "4c", 0, 0.5, 0], ["Cu", "4d", 0, 0.5, 0.25], ["Cu", "4e", 0, 0, 0.1235], ["Si", "4e", 0, 0, 0.3733]], "relaxed_in": "r²SCAN", "starting_structure": "a calculated one from the Alexandria database"}, "ground_state": {"method": "r²SCAN", "program": "dft", "energy_above_hull_meV_per_atom": 36, "magnetic_order": "none"}, "notes_on_the_results": {"notes": ["The free electrons' plasma energy is 8.07 eV (8.1 across c and 8.0 along c). The mean ε₁ first rises through zero at 4.01 eV, but with an ε₂ of 7.9 that is too damped to count as a plasmon. The lowest zero that is sharp, or has little loss, is the plasmon at 18.84 eV.", "The mean ε₂ of the transitions between bands is already over 1 at 0.3 eV, the lowest energy that is looked at, so no onset is given. A clear window, in which it stays under 1 just above the plasmon, is looked for only where the plasmon lies under 5 eV.", "At 633 nm, depending on the polarisation, it reflects 69% across c and 73% along c, a contrast of 4 points.", "The absorption of a small sphere of it in water has no strong, clear peak between 0.5 and 5 eV, but rises to 53 μm² per μm³ by 5 eV. The sphere's plasmon needs ε₁ near −3.5 and a small ε₂.", "From 4.00 eV to 4.44 eV, ε₁ is negative for one polarisation and positive for another, and that is the widest of several such stretches. But to count as hyperbolic it has to be larger in size than ε₂ in both, and no such range is 0.05 eV wide. Within that stretch it comes nearest at 4.32 eV, where ε is 0.65 + 8.4i across c and −0.62 + 8.5i along c.", "The remaining notes are on the crystal's structure and ground state.", "Another structure of this formula, one built by analogy in space group Pmmn, lies 24 meV per atom below the crystal."]}, "run_times": {"this_property": ["r²SCAN single point with independent-particle optics (8 atoms, 675 k-points, 31 empty bands): 4.2 min on 4 vCPUs (AMD EPYC)."]}}